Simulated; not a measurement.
{"material": "amorphous SiO₂/largely crystalline HfO₂ with an oxide layer of 75% V and 25% Tc", "family": "dipole layers between amorphous silica and largely crystalline hafnia", "design": {"dopant": "Tc", "codopant": "V", "share": 75}, "added_cations_1e14_per_cm2": {"Tc": 1.81, "V": 5.44}, "method": "Learned potentials made this structure. NEP89 quenched the two films, and PET-MAD relaxed them, and then, with every mass set to 25 u, melted the middle of the stack at 5000 K, held it at 3200 K for 4.5 ps, cooled it to 1400 K in 9 ps and then to 100 K, and relaxed it. r²SCAN at 500 eV (PAW, Γ point, dipole correction) then relaxed it for up to 12 steps, towards 0.12 eV/Å. Atoms tagged 0 stayed where the potentials put them, and those tagged 2 moved as one body. The undoped stacks' and crystalline oxides' values were calculated beforehand in the DFT code, with the same PAW files. A threshold shift is the vacuum step of a blank, which is the same stack with a layer of HfO₂, less this stack's. In trials with Tc alone, no chain of bonds joined the silica to the hafnia in 8 of 11 cells. The shift of such a cell is that of two separate faces with the oxide between them, and not of a bonded gate stack.", "check_against_measurements": "This method missed its check: for six elements, differences between mean shifts were 0.32 V off, where 0.25 was allowed and predicting no change gives 0.44. That supports a large change's direction, and not its size. The other quantities are unchecked. No measured shift was compared for Tc. No measured shift was compared for V.", "limits": "There is no silicon channel, gate metal or fixed charge, and the layer was put at the interface by hand. The potentials have no explicit long-range electrostatics. PET-MAD's energies favour large dipoles more than r²SCAN's do, so it probably exaggerates differences between layers. The slab's free faces can set its gap. The melt's height is fixed by an assumed volume for each oxide, which the added thickness mostly repeats.", "note": "This is one small glass. Its step scatters from glass to glass by 0.6 to 1.2 V, depending on the layer, so only the mean of many is a prediction. A state's shares are as the DFT code divides it among the atoms, and another division would give other shares.", "zero_of_the_shifts": "The blank only adds HfO₂ to HfO₂, which should shift nothing, yet its vacuum step lies 0.26 ± 0.05 V from that of the stack with no layer, for an unknown cause. So the zero of these shifts is unsure by about that much, and those from the blank were mostly more negative than the measured ones. This layer's mean shift is negative from the blank and positive from the stack with no layer, so the calculation doesn't show which way it moves a threshold.", "r2SCAN": {"vacuum_step_hafnia_less_silica_eV": -2.568, "slab_gap_eV": 2.191, "highest_filled_state_shares": {"O": 0.95, "Si": 0.0, "Hf": 0.04, "V": 0.01, "Tc": 0.0}, "lowest_empty_state_shares": {"O": 0.27, "Si": 0.0, "Hf": 0.02, "V": 0.71, "Tc": 0.0}, "threshold_shift_V": 1.477, "largest_force_left_eV_per_angstrom": 0.083, "dopants": {"Tc": {"effective_coordination_number": 3.85, "oxygen_bond_angstrom": 1.714, "share_of_its_oxygens_on_Si": 0.0, "share_of_its_oxygens_on_Hf": 0.5}, "V": {"effective_coordination_number": 3.79, "oxygen_bond_angstrom": 1.718, "share_of_its_oxygens_on_Si": 0.09, "share_of_its_oxygens_on_Hf": 0.68}}, "Si_O_Si_bridges": 47, "oxygens_on_one_Si": 2, "O_O_bonds": 0}, "structure_from_the_learned_potentials": {"cell_angstrom": [10.5, 10.5, 31.0], "elements": "O O O Si O O Si Si O O O O O O Si O O Si Si O O O Si O O Si Si Si Si O O O Si Si O O O O O O O O O Si O Si O O O O O O Si Si Si O Si O Si O Si O O Si O Si Si O O O O O O O Hf Hf O O O Hf O O O Hf O Hf Hf O O O O Hf O Hf O O Hf O Hf O Hf O O Hf O Hf O O O O O O Hf O O O O Hf Hf Hf O O O O O Hf O Hf O O O Hf Hf Hf O O Hf O Hf O O O O O O O O V O O O V O O O V O Tc O O V Tc O O O O O O V O O V O O", "tags": "010101000100110001111001111100000010100001110011001100111000000011110011212111122111122221111111211112222122122221112211222111121211211221221121111111111111111111111111111111", "positions_angstrom": [[1.491, 1.993, 8.914], [2.382, 4.08, 10.394], [9.067, 2.102, 5.408], [4.82, 9.42, 11.758], [9.126, 8.83, 7.566], [5.227, 3.112, 11.904], [10.117, 4.784, 8.29], [3.852, 3.66, 6.577], [1.049, 8.034, 7.633], [4.891, 8.745, 10.273], [8.272, 7.332, 5.566], [5.706, 0.946, 8.135], [7.593, 2.118, 9.833], [0.222, 10.201, 8.902], [5.2, 6.271, 7.192], [8.322, 10.027, 5.371], [3.523, 3.583, 8.137], [0.826, 0.804, 9.878], [2.244, 3.961, 12.014], [2.729, 2.423, 12.382], [8.787, 8.808, 11.813], [2.605, 4.09, 5.665], [10.39, 8.672, 8.569], [1.783, 10.378, 10.876], [9.461, 6.202, 11.881], [8.626, 2.029, 11.101], [7.608, 9.863, 11.526], [9.872, 4.679, 11.48], [1.323, 4.971, 6.04], [8.034, 4.657, 5.762], [4.728, 7.453, 6.186], [4.507, 6.543, 8.639], [7.152, 0.854, 8.886], [3.943, 8.838, 6.482], [2.51, 7.82, 10.171], [4.949, 4.838, 6.488], [10.119, 4.692, 9.875], [9.481, 3.463, 7.586], [6.614, 1.457, 5.69], [8.233, 0.871, 7.667], [0.058, 4.29, 5.3], [7.315, 10.076, 9.908], [8.682, 0.225, 16.991], [3.884, 7.921, 9.302], [1.112, 4.947, 7.668], [1.286, 8.006, 6.02], [10.139, 1.545, 10.696], [3.826, 1.907, 10.043], [4.82, 10.1, 6.055], [6.773, 6.34, 7.453], [8.767, 3.512, 11.767], [10.086, 7.742, 9.831], [9.26, 3.594, 5.969], [5.319, 1.043, 6.545], [2.772, 2.911, 9.346], [3.415, 8.86, 12.386], [4.116, 1.947, 11.624], [9.29, 6.03, 7.651], [9.034, 8.709, 5.941], [0.013, 8.662, 5.292], [8.076, 6.075, 6.569], [2.578, 8.879, 5.632], [1.52, 6.485, 5.543], [8.101, 0.973, 6.044], [6.331, 9.206, 12.301], [2.102, 8.833, 11.405], [9.89, 7.706, 11.442], [0.802, 8.179, 12.109], [3.565, 8.89, 8.061], [4.25, 2.17, 6.149], [4.684, 0.515, 11.985], [8.028, 0.851, 12.071], [6.861, 5.36, 25.002], [1.171, 4.015, 17.89], [4.149, 5.597, 25.101], [4.765, 9.212, 21.366], [5.831, 1.694, 16.085], [4.269, 4.632, 16.827], [9.656, 8.257, 16.571], [4.266, 1.694, 25.141], [8.173, 0.245, 25.143], [4.284, 7.422, 17.257], [2.138, 1.043, 21.692], [9.834, 4.201, 18.578], [4.141, 10.44, 17.481], [6.93, 7.287, 24.315], [1.367, 3.553, 23.532], [5.227, 7.31, 25.534], [10.447, 3.477, 25.121], [0.702, 4.293, 12.334], [0.468, 1.567, 16.02], [3.172, 8.848, 18.349], [9.877, 1.88, 18.808], [6.159, 7.03, 19.489], [8.191, 1.398, 22.768], [2.601, 3.713, 21.924], [9.523, 9.068, 24.937], [5.405, 2.771, 18.376], [3.941, 5.311, 21.328], [7.448, 4.103, 21.882], [8.72, 8.927, 21.219], [7.99, 8.045, 25.708], [8.276, 6.17, 23.17], [9.139, 5.097, 24.695], [5.656, 1.944, 23.708], [9.388, 1.775, 21.149], [2.68, 2.104, 24.059], [4.859, 5.384, 23.286], [10.001, 10.431, 21.122], [2.295, 5.01, 24.538], [2.944, 10.486, 25.3], [8.448, 9.001, 23.226], [6.351, 3.866, 23.553], [5.014, 7.121, 21.247], [3.344, 9.481, 22.958], [1.507, 7.507, 18.181], [10.222, 6.757, 25.181], [4.138, 8.924, 24.771], [5.956, 3.793, 16.388], [9.036, 5.553, 21.278], [4.596, 3.644, 25.616], [5.457, 0.005, 25.261], [7.984, 3.284, 24.6], [7.709, 1.92, 19.914], [5.695, 3.934, 14.478], [1.37, 7.04, 20.302], [6.611, 5.817, 16.27], [9.35, 1.789, 24.478], [4.447, 6.47, 14.616], [0.171, 0.339, 25.088], [10.262, 7.456, 21.584], [6.497, 3.569, 20.08], [6.793, 0.104, 23.635], [3.041, 4.014, 18.26], [2.653, 8.698, 20.247], [2.842, 7.337, 24.997], [1.652, 0.208, 23.568], [2.705, 5.516, 19.68], [1.259, 6.815, 23.789], [5.764, 8.758, 23.368], [0.189, 1.904, 22.947], [10.481, 5.081, 23.049], [0.801, 8.784, 23.904], [7.152, 7.968, 17.826], [1.646, 10.22, 17.746], [9.928, 3.67, 20.702], [10.341, 5.87, 19.657], [3.376, 2.052, 21.154], [2.542, 0.136, 15.09], [5.04, 8.745, 19.364], [8.046, 3.048, 17.364], [0.334, 6.902, 16.878], [7.912, 4.868, 19.44], [5.989, 5.674, 12.377], [5.268, 5.202, 19.568], [8.368, 1.542, 18.115], [4.986, 3.435, 21.469], [5.366, 7.032, 15.893], [1.187, 6.715, 15.568], [2.325, 6.498, 22.056], [5.061, 4.534, 12.946], [1.947, 0.912, 16.451], [9.149, 9.045, 19.107], [3.022, 2.438, 19.564], [4.584, 0.794, 21.081], [9.755, 5.585, 17.056], [6.806, 9.785, 21.434], [6.052, 8.439, 15.316], [8.504, 9.004, 17.595], [6.709, 0.412, 18.29], [3.308, 4.939, 12.745], [5.369, 1.121, 17.588], [2.985, 2.265, 16.877], [7.75, 7.157, 20.651]]}, "structure_after_r2SCAN": {"cell_angstrom": [10.5, 10.5, 31.0], "elements": "O O O Si O O Si Si O O O O O O Si O O Si Si O O O Si O O Si Si Si Si O O O Si Si O O O O O O O O O Si O Si O O O O O O Si Si Si O Si O Si O Si O O Si O Si Si O O O O O O O Hf Hf O O O Hf O O O Hf O Hf Hf O O O O Hf O Hf O O Hf O Hf O Hf O O Hf O Hf O O O O O O Hf O O O O Hf Hf Hf O O O O O Hf O Hf O O O Hf Hf Hf O O Hf O Hf O O O O O O O O V O O O V O O O V O Tc O O V Tc O O O O O O V O O V O O", "tags": "010101000100110001111001111100000010100001110011001100111000000011110011212111122111122221111111211112222122122221112211222111121211211221221121111111111111111111111111111111", "positions_angstrom": [[1.491, 1.993, 8.914], [2.323, 4.111, 10.38], [9.067, 2.102, 5.408], [4.801, 9.474, 11.748], [9.126, 8.83, 7.566], [5.195, 3.16, 12.169], [10.117, 4.784, 8.29], [3.852, 3.66, 6.577], [1.049, 8.034, 7.633], [4.875, 8.783, 10.272], [8.272, 7.332, 5.566], [5.706, 0.946, 8.135], [7.577, 2.125, 9.832], [0.206, 10.205, 8.908], [5.2, 6.271, 7.192], [8.322, 10.027, 5.371], [3.523, 3.583, 8.137], [0.809, 0.815, 9.874], [2.18, 4.006, 11.993], [2.686, 2.493, 12.4], [8.776, 8.827, 11.822], [2.605, 4.09, 5.665], [10.39, 8.672, 8.569], [1.773, 10.402, 10.874], [9.435, 6.228, 11.885], [8.611, 2.044, 11.096], [7.597, 9.882, 11.531], [9.824, 4.703, 11.473], [1.323, 4.971, 6.04], [8.034, 4.657, 5.762], [4.728, 7.453, 6.186], [4.507, 6.543, 8.639], [7.152, 0.854, 8.886], [3.943, 8.838, 6.482], [2.511, 7.83, 10.178], [4.949, 4.838, 6.488], [10.096, 4.699, 9.878], [9.481, 3.463, 7.586], [6.614, 1.457, 5.69], [8.233, 0.871, 7.667], [0.058, 4.29, 5.3], [7.31, 10.083, 9.915], [8.02, 0.958, 17.502], [3.886, 7.926, 9.302], [1.112, 4.947, 7.668], [1.286, 8.006, 6.02], [10.125, 1.569, 10.69], [3.862, 2.033, 10.117], [4.82, 10.1, 6.055], [6.773, 6.34, 7.453], [8.727, 3.53, 11.763], [10.083, 7.755, 9.839], [9.26, 3.594, 5.969], [5.319, 1.043, 6.545], [2.761, 2.935, 9.352], [3.4, 8.914, 12.382], [4.108, 2.025, 11.708], [9.29, 6.03, 7.651], [9.034, 8.709, 5.941], [0.013, 8.662, 5.292], [8.076, 6.075, 6.569], [2.578, 8.879, 5.632], [1.52, 6.485, 5.543], [8.101, 0.973, 6.044], [6.308, 9.25, 12.308], [2.093, 8.857, 11.395], [9.881, 7.729, 11.444], [0.797, 8.197, 12.108], [3.565, 8.89, 8.061], [4.25, 2.17, 6.149], [4.662, 0.57, 12.005], [8.022, 0.869, 12.073], [6.132, 6.278, 25.254], [0.677, 4.883, 18.247], [3.42, 6.515, 25.353], [4.036, 10.139, 21.602], [4.953, 2.635, 16.211], [3.638, 5.506, 16.897], [9.072, 8.994, 16.764], [3.536, 2.612, 25.393], [7.444, 1.163, 25.395], [3.641, 8.274, 17.456], [1.415, 1.985, 21.938], [9.328, 5.025, 18.905], [3.415, 11.242, 17.605], [6.201, 8.205, 24.567], [0.638, 4.471, 23.784], [4.498, 8.228, 25.786], [9.718, 4.395, 25.373], [0.645, 4.313, 12.342], [-0.164, 2.622, 16.438], [2.491, 9.684, 18.543], [9.103, 2.826, 19.111], [5.454, 7.978, 19.746], [7.45, 2.299, 23.024], [1.92, 4.639, 22.208], [8.794, 9.985, 25.188], [4.662, 3.778, 18.564], [3.255, 6.247, 21.587], [6.762, 4.996, 22.133], [8.026, 9.75, 21.476], [7.26, 8.963, 25.96], [7.547, 7.088, 23.422], [8.41, 6.014, 24.947], [4.927, 2.861, 23.96], [8.659, 2.66, 21.405], [1.95, 3.021, 24.311], [4.13, 6.302, 23.538], [9.227, 11.312, 21.332], [1.566, 5.927, 24.79], [2.215, 11.404, 25.552], [7.719, 9.918, 23.478], [5.622, 4.783, 23.805], [4.329, 8.038, 21.498], [2.597, 10.374, 23.211], [0.878, 8.311, 18.376], [9.493, 7.674, 25.433], [3.409, 9.842, 25.023], [5.356, 4.68, 16.516], [8.36, 6.402, 21.55], [3.867, 4.562, 25.868], [4.728, 0.922, 25.513], [7.255, 4.202, 24.852], [6.938, 2.762, 20.191], [5.462, 4.781, 14.585], [0.685, 7.961, 20.559], [5.988, 6.722, 16.559], [8.621, 2.707, 24.73], [3.885, 7.336, 14.765], [-0.558, 1.257, 25.34], [9.584, 8.32, 21.898], [5.817, 4.477, 20.304], [6.064, 1.022, 23.887], [2.582, 4.958, 18.517], [1.952, 9.614, 20.452], [2.113, 8.255, 25.249], [0.923, 1.125, 23.82], [2.088, 6.466, 19.927], [0.53, 7.732, 24.041], [5.035, 9.676, 23.62], [-0.535, 2.793, 23.209], [9.755, 5.986, 23.315], [0.072, 9.701, 24.156], [6.579, 8.899, 18.182], [0.924, 11.064, 17.943], [9.318, 4.526, 21.048], [9.726, 6.706, 19.969], [2.693, 2.994, 21.483], [1.784, 1.146, 15.305], [4.321, 9.665, 19.588], [7.235, 3.768, 17.498], [-0.264, 7.634, 17.091], [7.338, 5.606, 19.677], [5.766, 5.856, 12.096], [4.614, 6.13, 19.774], [7.572, 2.396, 18.414], [4.318, 4.392, 21.737], [4.731, 7.889, 16.083], [0.576, 7.41, 15.78], [1.624, 7.404, 22.309], [4.963, 4.762, 12.898], [1.273, 1.827, 16.746], [8.787, 9.604, 19.412], [2.447, 3.374, 19.886], [3.916, 1.719, 21.526], [9.158, 6.323, 17.338], [6.108, 10.568, 21.588], [5.459, 9.303, 15.577], [8.05, 9.719, 17.937], [5.844, 1.472, 18.445], [3.213, 5.044, 12.71], [4.478, 2.101, 17.718], [2.434, 3.064, 17.296], [7.084, 7.974, 20.861]]}, "run_times": ["melt and quench of 2 cells with the learned potential PET-MAD, 64 runs (174 atoms): 2,580 to 5,944 s each on 4 vCPUs (AMD EPYC, Intel Xeon).", "r²SCAN relaxation, 127 runs (174 atoms): 127 to 1,290 s each on 16 vCPUs (AMD EPYC, Intel Xeon).", "HSE06 single point, 4 runs (174 atoms): 1,443 to 2,003 s each on 16 vCPUs (Intel Xeon)."]}